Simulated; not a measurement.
{"material": "amorphous In₄₄Ga₃₀Zr₂₆ oxide", "nominal_atomic_percent": {"Ga": 11.41, "In": 16.73, "O": 61.98, "Zr": 9.89}, "how_its_cells_were_made": "The learned potential PET-MAD-S 1.6 cooled 6 melts of about 100 atoms (starting temperature 3600 to 4000 K) at 79 to 250 K/ps, with its pressure corrected to DFT's, to 45% of their starting temperature, and then to 300 K in a few ps. VASP, in r²SCAN+rVV10 without spin, then relaxed each glass's atoms and volume at 0 K. Springs kept the hot anions from pairing. So fast a quench leaves more disorder than a real glass has, and the composition may really crystallise or unmix.", "cell": "Number 3 of 6. One cell's values scatter about the glass's.", "atoms_in_the_cell": {"Ga": 11, "In": 17, "O": 62, "Zr": 10}, "structure": {"method": "A learned potential's quench, last relaxed in r²SCAN+rVV10 by our DFT code.", "cubic_cell_side_angstrom": 10.776, "positions_angstrom": {"Ga": [[8.96, 10.36, 9.06], [6.77, 1.49, 7.89], [7.7, 6.28, 4.17], [5.16, 7.72, 8.75], [6.82, 9.1, 3.38], [2.05, 3.25, 1.05], [0.71, 2.39, 6.05], [10.23, 6.79, 9.55], [3.59, 5.54, 9.67], [9.4, 1.23, 0.77], [3.32, 0.24, 0.82]], "In": [[7.31, 3.34, 5.35], [2.47, 1.38, 3.76], [2.25, 7.69, 6.88], [0.17, 9.29, 0.82], [10.18, 3.81, 3.41], [8.16, 7.7, 0.77], [3.98, 10.56, 6.77], [4.04, 3.25, 6.99], [2.14, 4.98, 4.84], [4.87, 2.65, 10.56], [2.77, 8.3, 10.36], [4.71, 4.21, 3.14], [6.88, 9.1, 6.86], [5.14, 7.22, 1.74], [6.16, 10.3, 10.59], [5.18, 6.59, 5.58], [6.61, 1.69, 2.5]], "O": [[4.19, 4.69, 5.49], [5.78, 2.69, 4.09], [5.68, 6.26, 7.74], [5.14, 0.89, 1.21], [8.64, 6.44, 8.28], [2.07, 9.86, 7.56], [2.76, 1.88, 10.66], [7.04, 5.35, 5.72], [8.23, 0.1, 10.66], [8.42, 2.51, 1.61], [9.51, 9.51, 4.87], [0.44, 5.9, 3.53], [2.95, 5.35, 2.96], [0.07, 0.69, 5.77], [0.74, 8.17, 2.46], [6.76, 6.13, 0.85], [6.6, 8.85, 9.07], [3.08, 7.69, 1.7], [8.76, 2.31, 4.43], [9.4, 6.01, 0.43], [1.04, 8.53, 5.23], [1.68, 10.22, 10.58], [7.52, 0.03, 3.43], [4.92, 8.86, 3.29], [1.58, 5.71, 6.64], [0.15, 7.62, 7.74], [4.72, 8.6, 7.1], [6.09, 0.27, 6.68], [5.92, 3.62, 1.33], [0.11, 4.02, 5.41], [4.13, 9.85, 10.35], [10.02, 10.74, 1.99], [6.57, 8.88, 1.38], [10.62, 1.94, 10.38], [3.23, 10.52, 4.85], [4.35, 4.03, 9.0], [0.71, 2.41, 7.9], [3.31, 7.36, 5.05], [6.8, 8.04, 5.06], [5.8, 6.08, 3.45], [2.47, 2.7, 5.46], [10.72, 10.58, 8.59], [5.87, 1.28, 9.44], [8.55, 1.43, 8.29], [9.49, 8.6, 10.21], [0.43, 1.9, 3.5], [10.67, 4.96, 8.89], [8.36, 4.84, 3.06], [3.35, 1.45, 7.86], [8.88, 3.99, 7.12], [8.37, 7.78, 2.99], [4.65, 6.94, 10.42], [6.23, 3.12, 7.17], [3.26, 2.73, 2.38], [7.95, 3.97, 9.71], [2.51, 10.54, 2.37], [8.76, 9.53, 7.42], [0.98, 7.27, 10.71], [3.09, 7.04, 8.65], [0.56, 4.12, 1.62], [9.35, 6.53, 5.32], [2.63, 4.9, 0.31]], "Zr": [[10.32, 5.63, 6.9], [1.63, 0.83, 8.94], [9.62, 0.56, 3.98], [10.7, 9.61, 6.73], [10.29, 7.77, 4.04], [2.97, 8.86, 3.63], [9.76, 3.09, 8.88], [1.45, 6.13, 1.74], [7.3, 5.07, 8.01], [7.93, 4.57, 0.97]]}}, "density": {"method": "The volume that VASP's r²SCAN+rVV10 gave after the learned potential's quench.", "known_error": "It was 4% from the measured density (root mean square) in 45 oxide glasses and dense films.", "g_per_cm3": 6.14}, "thermal_conductivity": {"method": "Calculated by the harmonic theory of Allen and Feldman, in r²SCAN+rVV10 without spin, by our plane-wave PAW DFT code. That relaxed the cell's atoms again at its volume, to 0.003 eV/Å, and found its force constants by perturbation theory, at 500 eV and Γ. They were interpolated to 4×4×4 wavevectors, with the long-ranged forces of the Born charges. A mode's diffusivity sums its couplings to the others by the heat flux, and we gave that sum's delta function a Gaussian's standard deviation of 1.1 meV, which is four spacings of the lower half of the modes. The modes have Bose–Einstein statistics, and the structure is frozen at every temperature. Anharmonicity, the long free paths of sound waves, any electrons' heat and a film's interfaces are left out.", "known_error": "It usually reads low, and it failed its check on films. For about 55 bulk oxide glasses at room temperature, it gave a median 0.8 of the measured value, and 0.65 to 1.1 for eight in ten. About a quarter of those were measured as diffusivities, which we multiplied by our own heat capacities. For 19 oxide and nitride films the median was 0.8 too, but that range was 0.5 to 1.6, and it predicted the changes between one laboratory's films no better than assuming none. In–Zn and In–Ga–Zn oxides read 0.45 to 0.75, and no oxide of Hf or Zr could be checked. Other temperatures are nearly unchecked, and the cold values can be much lower still, as Si₃N₄'s was at 100 K.", "at_300_k_w_per_m_k": 0.892, "along_x_y_and_z_at_300_k_w_per_m_k": [0.88, 0.923, 0.874], "by_temperature_w_per_m_k": {"100 K": 0.465, "150 K": 0.636, "200 K": 0.755, "250 K": 0.836, "300 K": 0.892, "400 K": 0.961, "500 K": 0.997, "600 K": 1.02}}, "dielectric_response": {"method": "Perturbation theory in r²SCAN+rVV10 by our DFT code, on a shifted 2×2×2 mesh, with the ions' part from the harmonic modes at Γ. One soft mode can dominate that part in a cell.", "known_error": "These weren't themselves checked against measurements. In 356 oxide cells both constants were a median 2% above those of a method in VASP, whose static constant erred by about 25% against measured oxides. That one was 1.6 to 1.8 times too high for five of nine films with much La or Zr, and only 0.4 to 0.6 of the four highest measured constants, those of Nb₂O₅, SrTa₂O₆, LaLuO₃ and a bismuth borate.", "electronic_dielectric_constant": 4.31, "static_dielectric_constant": 18.5, "mean_born_charges_e": {"Ga": 3.11, "In": 3.31, "O": -2.27, "Zr": 5.02}}, "notes_on_the_results": {"remarks": ["1 of the 6 melts showed Bragg peaks at first, and ended amorphous only when cooled again, faster."]}, "run_times": ["r²SCAN+rVV10 relaxation, perturbation theory with a field and Allen–Feldman sums in our DFT code (100 atoms): 816 s on 16 vCPUs (AMD EPYC)."]}